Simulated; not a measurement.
{"formula": "CeB2O4Cl", "space_group": "P-1", "property": "electronic permittivity and Born charges", "method": {"name": "HSE06 perturbation theory, with the ions held, on the structure from r²SCAN+U (U = 1 eV on Ce), in its magnetic order", "program": "dft", "known_error": "In our tests of HSE06 on 15 magnetic insulators, beside four in which it gave no value or didn't finish, the electronic permittivity was typically 6% from the measured one, and no crystal's mean error was much over 10%, except in two compounds of Eu, whose values were 20 and 51% too high."}, "notes": ["The indices and the reflectance, at normal incidence, hold well below the gap and above the vibrations, and the polarisability is by Clausius and Mossotti's relation. A single permittivity is a mean over directions, and the single index and the reflectance follow from the mean electronic permittivity. The principal indices are listed lowest first, and the birefringence is their spread.", "Tensors have x along a and y in the plane of a and b, and a Born tensor is that of the atom at its site's listed position, with a row for each direction of the field. An element's sites are numbered in the structure's order.", "The structure's stability wasn't tested in HSE06.", "The remaining notes are on the crystal's structure and ground state.", "In our tests on UO₂, CeO₂ and CeF₃, the gap in r²SCAN+U was about 1 to 3 eV too narrow (against the measured gaps in Chen and Kaltsoyannis, J. Phys. Chem. C 126, 11426, 2022; Lukens et al., Chemical Science, 2023; and Itoh et al., Journal of Luminescence, 2009).", "r²SCAN+U can choose the wrong magnetic order, or give one to a crystal that really has none."], "caution": "The crystal's structure or ground state is in some doubt; see the notes after the results.", "values": {"electronic_permittivity": 3.19, "refractive_index": 1.79, "principal_refractive_indices": [1.76, 1.787, 1.81], "birefringence": 0.05, "reflectance_below_the_gap": 0.08, "electronic_polarisability_Å3_per_formula_unit": 10.8, "electronic_permittivity_tensor": [[3.27, 0.01, -0.02], [0.01, 3.19, -0.02], [-0.02, -0.02, 3.1]], "born_charges_e": [{"site": "Ce", "mean": 4.15, "tensor": [[4.47, -0.04, -0.02], [-0.03, 3.82, 0.06], [0, 0.08, 4.15]]}, {"site": "B1", "mean": 2.48, "tensor": [[2.73, -0.23, -0.15], [0.05, 3.0, -0.4], [-0.23, -0.53, 1.72]]}, {"site": "B2", "mean": 2.35, "tensor": [[2.78, 0.22, 0.04], [-0.13, 3.29, -0.28], [0.15, -0.35, 0.99]]}, {"site": "O1", "mean": -1.83, "tensor": [[-2.36, 0.66, -0.17], [0.76, -2.23, 0.22], [-0.2, 0.26, -0.91]]}, {"site": "O2", "mean": -2.08, "tensor": [[-1.64, -0.27, 0.09], [-0.36, -2.17, 0.22], [0.09, 0.42, -2.42]]}, {"site": "O3", "mean": -2.0, "tensor": [[-2.41, 0.38, -0.05], [0.46, -2.6, 0.23], [-0.07, 0.28, -0.99]]}, {"site": "O4", "mean": -1.81, "tensor": [[-2.38, -0.66, 0.23], [-0.67, -2.24, 0.05], [0.2, 0.06, -0.8]]}, {"site": "Cl", "mean": -1.27, "tensor": [[-1.19, -0.06, 0.03], [-0.09, -0.88, -0.11], [0.05, -0.22, -1.73]]}]}, "structure": {"cell": {"a": 4.221, "b": 6.601, "c": 8.135, "alpha": 82.23, "beta": 89.12, "gamma": 72.21}, "sites": [["Ce", "2i", 0.2067, 0.0366, 0.2205], ["B", "2i", 0.1691, 0.348, 0.8529], ["B", "2i", 0.4336, 0.4396, 0.1932], ["O", "2i", 0.0956, 0.466, 0.1766], ["O", "2i", 0.1621, 0.1528, 0.9211], ["O", "2i", 0.3689, 0.7615, 0.792], ["O", "2i", 0.4815, 0.3722, 0.8185], ["Cl", "2i", 0.1471, 0.2013, 0.5436]], "relaxed_in": "r²SCAN+U (U = 1 eV on Ce)", "starting_structure": "a measured one from the Crystallography Open Database"}, "ground_state": {"method": "r²SCAN+U", "program": "dft", "energy_above_hull_meV_per_atom": 0, "magnetic_order": "ferromagnetic", "kind_of_order_is_decided_in_this_method": false}, "notes_on_the_results": {"notes": ["The remaining notes are on the crystal's structure and ground state.", "The magnetic order is undecided, since the lowest states are too close to rank with confidence.", "The gap depends on the order: in r²SCAN+U and on the same k-points, another state, with opposed spins and no net moment, has a gap that is 0.06 eV wider."]}, "run_times": {"this_property": ["HSE06 single point (16 atoms, 24 k-points, spin-polarised): 5.9 min on 16 vCPUs (AMD EPYC).", "HSE06 DFPT permittivity and Born charges with their ground state (16 atoms, 24 k-points, spin-polarised): 19 min on 32 vCPUs (Intel Xeon).", "Together these used 12 vCPU-hours."]}}